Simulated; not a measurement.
{"formula": "MgNbRuAl", "space_group": "F-43m", "property": "band gap", "method": {"name": "HSE06, without phonons or spin–orbit coupling, but for the values that name the coupling", "program": "dft", "known_error": "In our tests on 13 compounds of Ru, Rh or Os without moments, to which it gave under 2.3 eV, HSE06's gap was always wider than the measured one, by 0.35 eV on average."}, "values": {"band_gap_eV": 0.82, "gap_type": "indirect", "valence_top_at": "L", "conduction_bottom_at": "X", "least_direct_gap_eV": 1.65, "least_direct_gap_at": "L", "band_gap_with_spin_orbit_eV": 0.81}, "structure": {"cell": {"a": 6.279}, "sites": [["Mg", "4a", 0, 0, 0], ["Nb", "4c", 0.25, 0.25, 0.25], ["Ru", "4b", 0.5, 0.5, 0.5], ["Al", "4d", 0.75, 0.75, 0.75]], "relaxed_in": "r²SCAN", "starting_structure": "a calculated one from the Open Quantum Materials Database"}, "ground_state": {"method": "r²SCAN", "program": "dft", "energy_above_hull_meV_per_atom": 103, "band_gap_eV": 0.51, "magnetic_order": "none"}, "notes_on_the_results": {"notes": ["The gap with spin–orbit coupling is HSE06's, less the 0.01 eV that the coupling takes from the gap in r²SCAN on this structure."]}, "run_times": {"this_property": ["HSE06 single point with band energies (4 atoms, 6×6×6 k-mesh, bands at 3 k-points): 10 s on 16 vCPUs (AMD EPYC).", "r²SCAN+SOC single point with band energies (4 atoms, 6×6×6 k-mesh, with a search for the band edges over many further k-points): 10 s on 4 vCPUs (AMD EPYC).", "Together these used 3.3 vCPU-minutes.", "Of these, the runs added for a study of the band edges with spin–orbit coupling (methods run: r²SCAN+SOC) used 40 vCPU-seconds.", "A calculation may also rest on runs that weren't added for it."]}}